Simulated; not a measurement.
{"formula": "WMo2Se6", "space_group": "P3m1", "property": "refractive index and optical absorption", "method": {"name": "r²SCAN with spin–orbit coupling, by independent particles, with the shift that would give HSE06's gap without the coupling, and without excitons, local fields or phonons", "program": "dft", "known_error": "In our tests it missed 15 measured gaps of compounds of Tl, Pb or Bi by 0.4 eV on average, mostly too low, and eight refractive indices were 4% too high."}, "notes": ["Each transition is smeared by 0.1 eV, which limits how well an onset is placed.", "Local fields would lower the index and the absorption most for light polarised perpendicular to its layers. In our tests on four layered semiconductors, that index less the one within the layers was 0.2 to 0.6 too high, so a large birefringence may be half the real one, and a small one many times too small or of the wrong sign.", "The onsets share the error of HSE06's gap. In our tests on 150 semiconductors to which it gave 1 to 4 eV, HSE06 missed the measured gap by 0.3 eV on average, and was up to about 1 eV too narrow in ionic ones."], "caution": "Some of these results are doubtful; see the notes after them.", "structure": {"cell": {"a": 3.303, "c": 20.275}, "sites": [["W", "1a", 0, 0, 0], ["Mo", "1a", 0, 0, 0.3535], ["Mo", "1b", "1/3", "2/3", 0.6765], ["Se", "1a", 0, 0, 0.5947], ["Se", "1a", 0, 0, 0.7583], ["Se", "1b", "1/3", "2/3", 0.0821], ["Se", "1b", "1/3", "2/3", 0.2718], ["Se", "1b", "1/3", "2/3", 0.4353], ["Se", "1b", "1/3", "2/3", 0.9179]], "relaxed_in": "r²SCAN+rVV10", "starting_structure": "a calculated one from the Alexandria database"}, "values": {"refractive_index_at_long_wavelengths": 3.49, "electronic_permittivity": 12.2, "refractive_index_at_589_nm": 4.23, "refractive_index_at_589_nm_by_polarisation": {"across c": 4.65, "along c": 3.25}, "birefringence_at_long_wavelengths": 0.759, "birefringence_at_589_nm": 1.399, "abbe_number": null, "onset_of_direct_absorption_at_1_per_μm_eV": 1.7, "onset_above_band_gap_eV": 0.29, "onset_of_direct_absorption_at_10_per_μm_eV": 2.07, "direct_absorption_at_589_nm_per_μm": 11, "efficiency_of_an_ideal_solar_cell_0.5_μm_thick_by_direct_absorption_percent": 23.6}, "ground_state": {"method": "r²SCAN+rVV10", "program": "dft", "energy_above_hull_meV_per_atom": 9, "magnetic_order": "none"}, "notes_on_the_results": {"notes": ["Every transition is moved up by 0.32 eV, which without the coupling would make the least direct gap 1.69 eV, as in HSE06. The coupling narrows r²SCAN's least direct gap by 0.26 eV, to 1.11 eV, which the shift makes 1.44 eV. It narrows r²SCAN's band gap by 0.07 eV, and the same change turns the 1.49 eV in HSE06 into 1.42 eV.", "Some polarisation reaches 1 per μm at 1.69 eV, and at 2.43 eV all of them do, a spread of 0.74 eV. By axis, it is first reached at 1.69 eV across c and 2.43 eV along c.", "Up to 8 eV, the mean ε₂, smoothed, has peaks of 16 at 3.3 eV and 14 at 5.1 eV.", "Light of 589 nm lies above the direct gap, so the index there is the real part of a complex one, which we haven't tested and which can change fast with the wavelength. The mean index rises by 0.4095 from 656 to 486 nm, for an Abbe number of 7.9, which doesn't count, since the crystal absorbs at or near those wavelengths.", "Sunlight (AM1.5G) offers 32.2 mA/cm² above the band gap of 1.42 eV, of which a film 500 nm thick on a mirror, with no reflection at its front, absorbs 23.1. With only the radiative loss of a perfect absorber with that gap, a film's efficiency would be 23.6%.", "Without the coupling, by the same functional and shift, absorption would reach 1 per μm at 1.80 eV, which is 0.31 eV above its band gap of 1.49 eV; the spread between polarisations would be 0.75 eV; at 589 nm the absorption would be 13 per μm and the index 4.24; a film's efficiency would be 22.2%.", "HSE06's own gap with the coupling is 1.31 eV, where this spectrum takes 1.42.", "The remaining notes are on the crystal's structure and ground state.", "At its size, the gap in r²SCAN+rVV10 is typically 20 to 40% too narrow, by our tests, and can be under half the real one."]}, "run_times": {"this_property": ["r²SCAN single point, 2 runs (9 atoms): 16 s (98 k-points) and 16 s (242 k-points) on 4 vCPUs (AMD EPYC).", "r²SCAN single point with band energies, 2 runs (9 atoms, 98 k-points): 14 s (bands at 20 k-points) and 17 s (bands at 47 k-points) on 4 vCPUs (AMD EPYC).", "HSE06 single point with band energies (9 atoms, 144 k-points, bands at 3 k-points): 68 s on 16 vCPUs (AMD EPYC).", "r²SCAN+SOC single point with band energies (9 atoms, 98 k-points, with a search for the band edges over many further k-points): 14 s on 16 vCPUs (AMD EPYC).", "r²SCAN+SOC single point with independent-particle optics (9 atoms, 144 k-points, 9,216-point k-mesh for the optics, 104 empty bands): 30 min on 32 vCPUs (AMD EPYC).", "r²SCAN single point with independent-particle optics (9 atoms, 144 k-points, 9,216-point k-mesh for the optics, 52 empty bands): 6.0 min on 16 vCPUs (AMD EPYC).", "r²SCAN single point with independent-particle optics (9 atoms, 144 k-points, 52 empty bands): 5.3 min on 4 vCPUs (AMD EPYC).", "Together these used 19 vCPU-hours."]}}